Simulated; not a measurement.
{"material": "amorphous SiO₂/largely crystalline HfO₂ with an oxide layer of 50% Lu and 50% P", "family": "dipole layers between amorphous silica and largely crystalline hafnia", "design": {"dopant": "P", "codopant": "Lu", "share": 50}, "added_cations_1e14_per_cm2": {"Lu": 3.63, "P": 3.63}, "method": "Learned potentials made this structure. NEP89 quenched the two films, and PET-MAD relaxed them, and then, with every mass set to 25 u, melted the middle of the stack at 5000 K, held it at 3200 K for 4.5 ps, cooled it to 1400 K in 9 ps and then to 100 K, and relaxed it. r²SCAN at 500 eV (PAW, Γ point, dipole correction) then relaxed it for up to 12 steps, towards 0.12 eV/Å. Atoms tagged 0 stayed where the potentials put them, and those tagged 2 moved as one body. The undoped stacks' and crystalline oxides' values were calculated beforehand in the DFT code, with the same PAW files. A threshold shift is the vacuum step of a blank, which is the same stack with a layer of HfO₂, less this stack's. In trials with P alone, no chain of bonds joined the silica to the hafnia in 3 of 16 cells. The shift of such a cell is that of two separate faces with the oxide between them, and not of a bonded gate stack.", "check_against_measurements": "This method missed its check: for six elements, differences between mean shifts were 0.32 V off, where 0.25 was allowed and predicting no change gives 0.44. That supports a large change's direction, and not its size. The other quantities are unchecked. No measured shift was compared for Lu. No measured shift was compared for P.", "limits": "There is no silicon channel, gate metal or fixed charge, and the layer was put at the interface by hand. The potentials have no explicit long-range electrostatics. PET-MAD's energies favour large dipoles more than r²SCAN's do, so it probably exaggerates differences between layers. The slab's free faces can set its gap. The melt's height is fixed by an assumed volume for each oxide, which the added thickness mostly repeats.", "note": "This is one small glass. Its step scatters from glass to glass by 0.6 to 1.2 V, depending on the layer, so only the mean of many is a prediction. A state's shares are as the DFT code divides it among the atoms, and another division would give other shares.", "zero_of_the_shifts": "The blank only adds HfO₂ to HfO₂, which should shift nothing, yet its vacuum step lies 0.26 ± 0.05 V from that of the stack with no layer, for an unknown cause. So the zero of these shifts is unsure by about that much, and those from the blank were mostly more negative than the measured ones.", "threshold_shift_of_all_cells_V": {"mean": -0.295, "standard_error": 0.094, "cells": 126, "mean_from_the_stack_with_no_layer": -0.034}, "r2SCAN": {"vacuum_step_hafnia_less_silica_eV": -2.876, "slab_gap_eV": 2.766, "highest_filled_state_shares": {"O": 0.87, "Si": 0.04, "Hf": 0.0, "Lu": 0.09, "P": 0.0}, "lowest_empty_state_shares": {"O": 0.4, "Si": 0.0, "Hf": 0.6, "Lu": 0.0, "P": 0.0}, "threshold_shift_V": 1.925, "largest_force_left_eV_per_angstrom": 0.056, "dopants": {"Lu": {"effective_coordination_number": 5.57, "oxygen_bond_angstrom": 2.233, "share_of_its_oxygens_on_Si": 0.45, "share_of_its_oxygens_on_Hf": 0.25}, "P": {"effective_coordination_number": 3.93, "oxygen_bond_angstrom": 1.537, "share_of_its_oxygens_on_Si": 0.12, "share_of_its_oxygens_on_Hf": 0.5}}, "Si_O_Si_bridges": 43, "oxygens_on_one_Si": 10, "O_O_bonds": 0}, "structure_from_the_learned_potentials": {"cell_angstrom": [10.5, 10.5, 30.0], "elements": "O O O O Si O O Si O O O Si O O Si O O Si O O O O O O O O O O Si O Si O Si O O Si O Si O O O O Si O Si O O Si O O Si Si Si O O Si O O O O O Si Si O Si Si O Si Si Si O O O O O O O O O O Hf Hf Hf Hf Hf O Hf O O Hf Hf O O O O O O O O Hf O O O Hf Hf O Hf O O Hf Hf O Hf O O Hf O O O O O O Hf O O Hf Hf Hf O O Hf Hf Hf O Hf O O O O O O O O O Lu P Lu O O O P P O P O O O Lu O O O O O O O O O Lu", "tags": "010000101011000010001100101101100111011101101010101010001111111000110110212121212221211122121222221122121221111222212111122112112111222211111221111111111111111111111111", "positions_angstrom": [[1.927, 1.31, 7.852], [7.027, 6.484, 12.604], [3.949, 4.829, 6.081], [0.362, 1.265, 5.731], [1.901, 1.433, 6.219], [4.692, 8.739, 5.597], [7.199, 1.609, 18.502], [2.369, 4.428, 6.211], [1.415, 1.442, 12.636], [0.579, 6.617, 7.655], [0.604, 6.333, 11.959], [6.919, 2.928, 17.562], [9.398, 4.539, 7.432], [5.057, 4.369, 8.282], [8.849, 8.543, 6.277], [2.846, 0.21, 5.705], [0.268, 8.994, 12.017], [0.757, 1.27, 8.969], [10.086, 7.746, 5.556], [2.122, 8.178, 6.076], [9.322, 0.683, 12.073], [8.782, 4.997, 11.499], [7.41, 8.107, 5.644], [7.438, 3.297, 8.657], [5.331, 2.899, 10.428], [5.612, 6.641, 6.891], [4.828, 8.016, 9.881], [2.431, 7.997, 10.873], [5.364, 5.053, 6.851], [0.383, 3.724, 12.152], [4.452, 3.045, 11.816], [6.166, 9.104, 7.715], [8.04, 3.655, 7.18], [2.906, 3.461, 11.495], [0.175, 4.992, 9.752], [9.024, 8.135, 9.447], [9.86, 1.13, 8.164], [10.064, 10.107, 11.067], [4.21, 1.408, 12.081], [1.01, 2.451, 10.03], [2.357, 2.89, 5.658], [8.814, 9.58, 10.162], [7.54, 6.002, 11.201], [6.804, 4.389, 6.37], [1.498, 2.681, 11.576], [1.598, 4.3, 7.667], [4.33, 9.46, 12.025], [5.981, 8.136, 6.407], [6.633, 0.579, 11.718], [1.528, 5.65, 5.456], [5.103, 0.253, 11.346], [9.491, 1.085, 6.577], [6.108, 3.904, 9.438], [8.904, 10.156, 6.125], [3.611, 9.394, 7.903], [0.962, 7.053, 6.138], [5.075, 3.922, 12.967], [0.042, 7.723, 9.823], [7.997, 7.122, 10.114], [0.727, 0.029, 10.02], [6.454, 5.17, 10.342], [7.82, 0.216, 12.736], [3.998, 7.971, 11.318], [8.875, 8.168, 7.851], [4.966, 9.235, 8.794], [0.256, 5.11, 8.17], [4.211, 6.836, 12.374], [10.361, 5.026, 11.345], [3.306, 9.262, 6.304], [0.896, 7.728, 11.198], [5.072, 0.068, 9.73], [8.444, 2.309, 6.357], [2.627, 6.619, 24.482], [3.136, 5.351, 20.817], [2.623, 1.37, 24.484], [7.992, 6.004, 18.541], [6.125, 9.059, 24.54], [9.622, 3.467, 14.991], [4.372, 1.409, 22.53], [6.025, 4.104, 18.279], [9.625, 5.248, 23.01], [4.375, 2.662, 24.114], [0.876, 7.911, 24.112], [7.846, 1.702, 20.474], [7.874, 7.912, 24.112], [1.175, 1.218, 18.552], [9.434, 7.284, 17.465], [9.502, 0.176, 20.848], [7.874, 1.412, 22.529], [0.875, 2.661, 24.113], [0.553, 1.328, 20.38], [2.626, 9.06, 24.544], [3.5, 2.691, 19.589], [0.876, 4.133, 22.724], [0.871, 1.411, 22.528], [2.625, 3.811, 24.542], [9.624, 6.616, 24.482], [7.872, 6.662, 22.527], [2.45, 7.93, 20.333], [4.3, 1.082, 20.392], [6.123, 6.618, 24.482], [9.625, 3.807, 24.535], [2.506, 0.413, 20.972], [2.627, 10.498, 23.015], [6.136, 9.63, 18.61], [6.125, 1.369, 24.484], [6.125, 5.248, 23.011], [1.007, 9.478, 14.632], [9.556, 2.664, 20.285], [7.9, 6.7, 20.392], [4.798, 4.127, 19.948], [7.874, 9.385, 22.724], [6.125, 10.498, 23.014], [9.626, 9.056, 24.535], [6.126, 3.81, 24.539], [0.629, 7.008, 20.342], [4.373, 6.659, 22.525], [5.976, 2.694, 20.687], [6.137, 7.897, 19.784], [9.388, 8.124, 15.453], [6.09, 5.56, 20.877], [4.375, 4.133, 22.725], [4.374, 7.91, 24.112], [0.466, 8.714, 17.09], [4.958, 8.168, 17.352], [7.875, 2.662, 24.113], [6.216, 6.378, 17.579], [2.652, 5.992, 17.516], [4.375, 9.383, 22.725], [9.482, 7.91, 19.624], [2.022, 2.28, 17.139], [4.185, 7.113, 20.518], [9.626, 10.498, 23.012], [0.879, 9.384, 22.726], [2.625, 5.248, 23.012], [7.874, 4.134, 22.723], [4.331, 6.02, 18.69], [9.623, 5.691, 20.928], [9.602, 0.029, 15.812], [7.55, 8.236, 17.358], [9.677, 5.555, 16.424], [9.625, 1.366, 24.485], [0.874, 6.659, 22.528], [6.328, 0.093, 20.656], [7.513, 9.411, 15.204], [5.152, 1.254, 16.095], [10.133, 1.577, 14.174], [7.756, 9.186, 13.168], [0.266, 3.428, 17.208], [6.14, 2.469, 16.207], [10.48, 9.255, 15.711], [4.313, 8.269, 15.895], [0.898, 6.356, 18.472], [9.633, 4.012, 16.398], [8.307, 3.606, 17.122], [3.438, 9.46, 15.695], [4.736, 1.071, 14.668], [5.471, 5.867, 13.718], [7.928, 1.024, 14.135], [6.019, 0.041, 16.617], [3.98, 1.549, 17.018], [1.612, 1.596, 15.342], [3.413, 6.958, 15.91], [2.77, 4.197, 17.089], [6.156, 5.727, 15.861], [4.379, 10.186, 18.99], [5.467, 8.16, 14.904], [2.789, 0.312, 14.016]]}, "structure_after_r2SCAN": {"cell_angstrom": [10.5, 10.5, 30.0], "elements": "O O O O Si O O Si O O O Si O O Si O O Si O O O O O O O O O O Si O Si O Si O O Si O Si O O O O Si O Si O O Si O O Si Si Si O O Si O O O O O Si Si O Si Si O Si Si Si O O O O O O O O O O Hf Hf Hf Hf Hf O Hf O O Hf Hf O O O O O O O O Hf O O O Hf Hf O Hf O O Hf Hf O Hf O O Hf O O O O O O Hf O O Hf Hf Hf O O Hf Hf Hf O Hf O O O O O O O O O Lu P Lu O O O P P O P O O O Lu O O O O O O O O O Lu", "tags": "010000101011000010001100101101100111011101101010101010001111111000110110212121212221211122121222221122121221111222212111122112112111222211111221111111111111111111111111", "positions_angstrom": [[1.927, 1.31, 7.852], [7.016, 6.543, 12.557], [3.949, 4.829, 6.081], [0.362, 1.265, 5.731], [1.901, 1.433, 6.219], [4.692, 8.739, 5.597], [7.55, 1.716, 18.272], [2.369, 4.428, 6.211], [1.536, 1.486, 12.511], [0.579, 6.617, 7.655], [0.641, 6.376, 11.957], [7.289, 3.05, 17.333], [9.398, 4.539, 7.432], [5.057, 4.369, 8.282], [8.849, 8.543, 6.277], [2.846, 0.21, 5.705], [0.216, 9.033, 12.006], [0.757, 1.27, 8.969], [10.086, 7.746, 5.556], [2.122, 8.178, 6.076], [9.406, 0.822, 11.914], [8.808, 5.048, 11.53], [7.41, 8.107, 5.644], [7.438, 3.297, 8.657], [5.381, 2.922, 10.412], [5.612, 6.641, 6.891], [4.826, 8.047, 9.908], [2.436, 8.13, 10.938], [5.364, 5.053, 6.851], [0.443, 3.764, 12.126], [4.464, 3.112, 11.747], [6.166, 9.104, 7.715], [8.04, 3.655, 7.18], [2.94, 3.531, 11.366], [0.179, 5.025, 9.755], [9.054, 8.162, 9.432], [9.86, 1.13, 8.164], [10.092, 10.138, 10.999], [4.235, 1.47, 12.017], [0.969, 2.49, 9.984], [2.357, 2.89, 5.658], [8.843, 9.631, 10.095], [7.566, 6.034, 11.177], [6.804, 4.389, 6.37], [1.538, 2.744, 11.481], [1.598, 4.3, 7.667], [4.406, 9.551, 12.03], [5.981, 8.136, 6.407], [6.678, 0.721, 11.691], [1.528, 5.65, 5.456], [5.172, 0.329, 11.294], [9.491, 1.085, 6.577], [6.133, 3.933, 9.416], [8.904, 10.156, 6.125], [3.611, 9.394, 7.903], [0.962, 7.053, 6.138], [5.052, 3.969, 12.931], [0.077, 7.764, 9.818], [8.032, 7.157, 10.112], [0.8, 0.025, 9.998], [6.49, 5.202, 10.31], [7.938, 0.341, 12.606], [4.005, 8.055, 11.34], [8.875, 8.168, 7.851], [4.966, 9.235, 8.794], [0.256, 5.11, 8.17], [4.2, 6.936, 12.414], [10.384, 5.073, 11.344], [3.306, 9.262, 6.304], [0.902, 7.785, 11.21], [5.115, 0.092, 9.699], [8.444, 2.309, 6.357], [3.069, 6.827, 24.226], [3.536, 5.542, 20.6], [3.065, 1.578, 24.228], [8.391, 6.134, 18.317], [6.567, 9.267, 24.284], [9.916, 3.529, 14.831], [4.814, 1.617, 22.274], [6.408, 4.224, 18.063], [10.068, 5.456, 22.754], [4.817, 2.87, 23.858], [1.318, 8.119, 23.856], [8.276, 1.872, 20.218], [8.316, 8.12, 23.856], [1.599, 1.364, 18.303], [9.806, 7.383, 17.213], [9.942, 0.358, 20.593], [8.316, 1.62, 22.273], [1.318, 2.869, 23.857], [0.992, 1.513, 20.116], [3.068, 9.267, 24.288], [3.898, 2.878, 19.398], [1.319, 4.341, 22.468], [1.313, 1.618, 22.272], [3.068, 4.018, 24.286], [10.066, 6.824, 24.226], [8.314, 6.869, 22.271], [2.863, 8.106, 20.079], [4.732, 1.255, 20.134], [6.566, 6.826, 24.226], [10.068, 4.015, 24.279], [2.951, 0.592, 20.73], [3.07, 10.706, 22.759], [6.566, 9.792, 18.371], [6.567, 1.577, 24.228], [6.567, 5.456, 22.755], [1.326, 9.587, 14.406], [9.981, 2.834, 20.018], [8.333, 6.871, 20.137], [5.214, 4.295, 19.741], [8.317, 9.592, 22.468], [6.567, 10.706, 22.758], [10.068, 9.264, 24.279], [6.568, 4.018, 24.283], [1.065, 7.149, 20.056], [4.815, 6.867, 22.269], [6.411, 2.866, 20.457], [6.55, 8.057, 19.564], [9.742, 8.225, 15.228], [6.52, 5.73, 20.638], [4.817, 4.34, 22.469], [4.817, 8.118, 23.856], [0.849, 8.795, 16.858], [5.296, 8.291, 17.167], [8.318, 2.87, 23.857], [6.584, 6.51, 17.385], [3.055, 6.113, 17.247], [4.817, 9.59, 22.469], [9.904, 8.057, 19.368], [2.411, 2.431, 16.87], [4.601, 7.301, 20.248], [10.069, 10.705, 22.756], [1.321, 9.592, 22.47], [3.068, 5.455, 22.756], [8.317, 4.342, 22.467], [4.707, 6.14, 18.47], [10.056, 5.861, 20.684], [9.951, 0.117, 15.66], [7.911, 8.357, 17.152], [10.018, 5.663, 16.178], [10.068, 1.573, 24.229], [1.316, 6.866, 22.272], [6.77, 0.263, 20.447], [7.816, 9.446, 14.992], [5.518, 1.38, 15.884], [10.357, 1.627, 14.008], [7.935, 9.287, 12.948], [0.678, 3.609, 17.001], [6.526, 2.587, 15.973], [10.828, 9.354, 15.502], [4.661, 8.417, 15.709], [1.305, 6.458, 18.216], [9.997, 4.123, 16.208], [8.708, 3.714, 16.996], [3.747, 9.58, 15.549], [5.056, 1.175, 14.482], [5.483, 5.907, 13.687], [8.133, 1.054, 14.049], [6.369, 0.159, 16.409], [4.381, 1.707, 16.846], [1.935, 1.711, 15.152], [3.816, 7.063, 15.64], [3.207, 4.347, 16.774], [6.504, 5.833, 15.698], [4.809, 10.316, 18.791], [5.813, 8.337, 14.725], [3.076, 0.398, 13.808]]}, "run_times": ["melt and quench of 2 cells with the learned potential PET-MAD, 64 runs (168 atoms): 2,691 to 5,800 s each on 4 vCPUs (AMD EPYC, Intel Xeon).", "r²SCAN relaxation, 128 runs (168 atoms): 142 to 1,393 s each on 16 vCPUs (AMD EPYC, Intel Xeon).", "HSE06 single point, 4 runs (168 atoms): 432 to 876 s each on 16 vCPUs (AMD EPYC, Intel Xeon)."]}